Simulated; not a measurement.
{"material": "amorphous SiO₂/largely crystalline HfO₂ with an oxide layer of 75% Ta and 25% Sc", "family": "dipole layers between amorphous silica and largely crystalline hafnia", "design": {"dopant": "Sc", "codopant": "Ta", "share": 75}, "added_cations_1e14_per_cm2": {"Sc": 1.81, "Ta": 5.44}, "method": "Learned potentials made this structure. NEP89 quenched the two films, and PET-MAD relaxed them, and then, with every mass set to 25 u, melted the middle of the stack at 5000 K, held it at 3200 K for 4.5 ps, cooled it to 1400 K in 9 ps and then to 100 K, and relaxed it. r²SCAN in our DFT code at 500 eV (PAW, Γ point, dipole correction) then relaxed it for up to 12 steps, towards 0.12 eV/Å. Atoms tagged 0 stayed where the potentials put them, and those tagged 2 moved as one body. The undoped stacks' and crystalline oxides' values were calculated beforehand in our DFT code, with the same PAW files. A threshold shift is the vacuum step of a blank, which is the same stack with a layer of HfO₂, less this stack's.", "check_against_measurements": {"summary": "This method missed its check against measured shifts twice. At first, against the stack with no layer, only three of La, Al, Y, Mg and Sc had the right sign, where four were asked. The blank was brought in after that, and Ti, Ta, Sr and three lanthanides were tried, the last with Y standing in for them in the melt. Differences between layers were then 0.32 V off (root mean square), where 0.25 was allowed and predicting no change gives 0.44. Against the blank, ten of the 11 shifts were too negative, and two of the three measured as positive weren't reproduced. The most negative shift was about twice the largest reported for it, and for the four new elements with negative measured shifts, differences were no better than predicting none. So the check supports a large change's direction, and not its size. Most measured doses are unknown, and two values are inferred from abstracts. The other elements, and the gap, thickness and energy, are unchecked.", "properties": {"threshold shift": {"bar": "missed, with differences between layers 0.32 V off, where 0.25 was allowed and predicting no change gives 0.44, and two of three measured positive shifts not reproduced", "least_change_taken_as_resolved": "0.75 V"}}}, "limits": "There is no silicon channel, gate metal or fixed charge, and the layer was put at the interface by hand. The potentials have no explicit long-range electrostatics. PET-MAD's energies favour large dipoles more than r²SCAN's do, so it probably exaggerates differences between layers. The slab's free faces can set its gap. The melt's height is fixed by an assumed volume for each oxide, which the added thickness mostly repeats.", "zero_of_the_shifts": "The blank only adds HfO₂ to HfO₂, which should shift nothing, yet its vacuum step lies 0.26 ± 0.05 V from that of the stack with no layer, for an unknown cause. So the zero of these shifts is unsure by about that much, and those from the blank were mostly more negative than the measured ones. This layer's mean shift is negative from the blank and positive from the stack with no layer, so the calculation doesn't show which way it moves a threshold.", "cells": 124, "threshold_shift_V": {"mean": -0.075, "standard_error": 0.071}, "added_thickness_angstrom": {"mean": 2.997, "standard_error": 0.024}, "slab_gap_r2SCAN_plus_HSE06_opening_eV": {"mean": 4.776, "standard_error": 0.041}, "energy_per_cation_from_crystalline_oxide_eV": {"mean": 0.179, "standard_error": 0.031}, "single_cells_shifts_V": [0.8, -1.41, -0.06, -0.05, -1.11, 1.16, 0.19, -2.04, -0.23, 0.31, 0.18, -0.62, 0.23, -1.22, -0.01, 0.44, -0.12, -0.43, 0.58, 0.54, -1.65, 0.63, 0.35, -0.03, 0.8, 1.27, -0.28, 0.84, 0.79, 0.7, 0.55, -0.9, -0.57, 0.4, 0.19, 0.11, -0.12, 1.54, 0.2, -0.8, 0.74, -0.03, -0.77, -0.42, -1.95, -0.27, 0.7, 1.17, 0.85, 0.13, -0.85, -1.05, 0.12, -0.03, 0.27, 0.26, -1.2, 0.59, -0.22, -0.86, -1.04, 0.12, -0.62, 0.29, -0.11, 0.46, -0.42, -0.06, 0.47, 0.7, 1.09, 0.17, 0.08, -0.87, 1.21, -0.11, -0.52, 0.5, 1.33, -0.59, -0.3, -0.15, -2.42, -1.38, -0.84, 0.22, -0.77, 0.19, -0.95, 1.12, 1.88, 0.08, -0.21, -1.77, 0.8, -0.05, -0.59, -1.27, -0.55, -0.1, 0.2, -0.4, 0.76, -0.6, -0.27, -1.1, -0.89, -0.11, -1.07, 0.37, 1.13, 0.7, -0.73, -0.13, 1.09, -0.27, -0.28, 0.75, -0.37, -0.64, -1.18, -0.64, 0.18, 0.81], "report": "Means over 124 cells, each ± its standard error. Of its oxygens, 29% also bind Si and 52% Hf. Its depths have a standard deviation of 1.9 Å.\nTa: effective coordination number 4.9, with Ta–O bonds of 1.93 Å. Of its oxygens, 24% also bind Si and 57% Hf. Its depths have a standard deviation of 1.7 Å.\nAgainst the stack with no layer, Si–O–Si bridges change by −0.7 ± 0.2 a cell, and oxygens on just one Si by +1.5 ± 0.3. Against the blank, whose HfO₂ itself opens about two bridges, they change by +1.4 ± 0.2 and −2.7 ± 0.3.\nThickness added to the stack with no layer: +3.00 ± 0.02 Å. The melt was held 2.94 Å taller, by an assumed 40.5 Å³ for each added cation with its oxygen, so this thickness mostly repeats an input.\nGap of the whole slab: 4.78 ± 0.04 eV, against 5.09 in the blank. It is r²SCAN's mean of 3.69 eV, plus the 1.09 eV that HSE06 adds in 4 of the cells.\nIn r²SCAN the highest filled state lies 95% on O, with 35% in the two unmelted outer layers. In r²SCAN the lowest empty state lies 49% on Ta, 36% on O, 11% on Hf, with 8% in the two unmelted outer layers. A state's shares are as our DFT code divides it among the atoms, and another division would give other shares.\nEnergy to take in a cation from Sc₂O₃ (space group 206, relaxed in r²SCAN in VASP) and Ta₂O₅ (space group 15, relaxed in r²SCAN in VASP): +0.18 ± 0.03 eV. It includes what the fast quench leaves in the glass.\nr²SCAN's root mean square force on the melted atoms was 0.18 eV/Å before it relaxed them. The largest force left in a cell has a median of 0.10 eV/Å, and is at most 2.58.", "run_times": ["melt and quench of 2 cells with the learned potential PET-MAD, 64 runs (170 atoms): 2,195 to 5,505 s each on 4 vCPUs (AMD EPYC, Intel Xeon).", "r²SCAN relaxation in our DFT code, 126 runs (170 atoms): 146 to 971 s each on 16 vCPUs (AMD EPYC, Intel Xeon).", "HSE06 single point in our DFT code, 4 runs (170 atoms): 446 to 531 s each on 16 vCPUs (AMD EPYC)."]}